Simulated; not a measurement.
{"formula": "LaP", "space_group": "Fm-3m", "property": "the gap in a hybrid whose share of exact exchange follows the crystal's screening", "method": {"name": "a dielectric-dependent hybrid, starting from the crystal as relaxed in r²SCAN", "program": "dft", "run_in": "DD-r²SCANH", "by_quantity": ["band gap: DD-r²SCANH; without spin–orbit coupling, which may invert its bands"], "in_general": "DD-r²SCANH is r²SCAN with a share 1/ε∞ of exact exchange at every range. Elements beyond Ni bring spin–orbit coupling, except beside some lanthanides. Zero-point motion, narrowing wide gaps by up to 1 eV, is omitted. Allowing for both, over 39 solids (Riemelmoser et al., 2026, Nat. Commun. 17, 8323) its mean error was 0.1 eV for gaps under 4.5 eV and 0.4 above. HSE06 rivals it only below 2 eV. The DFT code gives the permittivity and the levels, and our own scripts find the band edges among them.", "caveats": ["This hybrid has no fitted number, but its authors chose r²SCAN as its base by agreement with measured band gaps, and this crystal may have been among those compared."]}, "notes": ["The DFT code calculated the crystal as relaxed in r²SCAN, with no atom moved, in the dielectric-dependent hybrid DD-r²SCANH, which here is r²SCAN with 5.6% exact exchange at every range.", "That share is the inverse of the electronic permittivity, which by perturbation theory in r²SCAN is 18.0."], "caution": "Some of these results are doubtful; see the notes after them.", "structure": {"cell": {"a": 6.071}, "sites": [["La", "4a", 0, 0, 0], ["P", "4b", 0.5, 0.5, 0.5]], "relaxed_in": "r²SCAN", "starting_structure": "a measured one from the Crystallography Open Database"}, "values": {"band_gap_by_DD-r²SCANH_in_eV": null, "excess_of_the_least_direct_gap_over_the_band_gap_by_DD-r²SCANH_in_eV": null, "electronic_permittivity_by_r²SCAN": 17.95}, "notes_on_the_results": {"notes": ["Band gap in DD-r²SCANH, without spin–orbit coupling: 0.26 eV, indirect, from Γ to X. The least direct gap is 0.54 eV, at X.", "The gap with the coupling isn't given. The coupling leaves r²SCAN with a gap of only 0.07 eV, so this calculation can't rule out that it inverts the bands, which this hybrid would misjudge."]}, "run_times": {"this_calculation": ["r²SCAN DFPT permittivity and Born charges with their ground state (2 atoms, 9×9×9 k-mesh, 12×12×12 non-uniform k-mesh for the field's response in a reduced basis): 25 s on 4 vCPUs (AMD EPYC).", "r²SCAN-based global hybrid single point (2 atoms, 7×7×7 k-mesh): 5 s on 16 vCPUs (AMD EPYC).", "r²SCAN-based global hybrid single point with band energies, 4 runs (2 atoms, 7×7×7 k-mesh): from 11 s (bands at 3 k-points) to 72 s (bands at 6 k-points) on 16 vCPUs, summing to 2.0 min.", "r²SCAN+SOC single point with band energies (2 atoms, 6×6×6 k-mesh, with a search for the band edges over many further k-points): 7 s on 4 vCPUs (AMD EPYC).", "Together these used 36 vCPU-minutes."]}}